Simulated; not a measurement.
{"formula": "Cd4Te3Se", "space_group": "R3m", "property": "point defect", "of": {"defect": "Se on Te's site", "site": ["Te", "3a", 0, 0, 0.4315]}, "method": {"name": "r²SCAN+rVV10 supercell at one k-point, searched from several starting structures in PBEsol, corrected for its size, and set against HSE06's band edges", "program": "VASP 6.6.1, with our DFT code for the band edges and the permittivity, and pydefect 0.10.1 for the correction", "known_error": "This sort of defect wasn't checked systematically, but donors' levels deeper than 0.1 eV were 0.4 eV from measured ones on average, and anion vacancies' 0.6 eV; formation energies were 0.5 eV off for Schottky and Frenkel pairs, nearly all in halides, and a like calculation of neutral oxygen vacancies was 0.8 eV off."}, "notes": ["Charges from +2 to −2 were calculated, in a supercell of 56 atoms whose images lie 12.0 Å apart. There, at one mean-value k-point, away from Γ, VASP relaxed 15 defect structures with PBEsol, and then, with r²SCAN+rVV10, the best at each charge that the defect held. A relaxation stops, often at its first step in the second functional, once it is predicted to gain under 4 meV more in the first or 8 meV in the second, and that gain is counted. One that runs out of steps may have up to 50 meV left. The size correction (after Kumagai and Oba) uses a static permittivity of 10.5 to 10.6 by axis. Of three sites it is on the one that is lowest at a charge of 0, by 0.00 and 0.01 eV in PBEsol. Its other charges were started only there, and on another site its levels may differ.", "An electron that might trap itself beside it wasn't sought. Only the nearest neighbours are listed, so longer bonds may be left out.", "The remaining notes are on the crystal's structure and ground state.", "Without spin–orbit coupling, a narrow gap in r²SCAN+rVV10 of a compound of Sb, Te, Hg or Tl can be too wide as well as too narrow.", "With spin–orbit coupling a gap in r²SCAN+rVV10 is usually too narrow, so it needn't be nearer the real one than the gap without."], "caution": "Some of these results are doubtful; see the notes after them.", "values": {"stable_charges": null, "transition_levels": null, "formation_energy_with_fermi_level_at_valence_band_top_eV": null, "formation_energy_with_fermi_level_in_mid_gap_eV": null}, "structure": {"cell": {"a": 4.536, "c": 44.43}, "sites": [["Cd", "3a", 0, 0, 0], ["Cd", "3a", 0, 0, 0.2473], ["Cd", "3a", 0, 0, 0.4948], ["Cd", "3a", 0, 0, 0.7424], ["Te", "3a", 0, 0, 0.184], ["Te", "3a", 0, 0, 0.4315], ["Te", "3a", 0, 0, 0.9364], ["Se", "3a", 0, 0, 0.6829]], "relaxed_in": "r²SCAN+rVV10", "starting_structure": "a calculated one from the Alexandria database"}, "ground_state": {"method": "r²SCAN+rVV10", "program": "our DFT code", "energy_above_hull_meV_per_atom": 14, "magnetic_order": "none"}, "notes_on_the_results": {"notes": ["The band edges are HSE06's, by our DFT code, 1.2 eV apart. Aligned by the mean electrostatic potential, HSE06's valence-band top lies 0.22 eV below r²SCAN+rVV10's, and its conduction-band bottom 0.21 eV above r²SCAN+rVV10's, whose gap is 0.76 eV with the supercell's settings. These values leave out spin–orbit coupling, which narrows the ground state's gap by 0.26 eV. Unless it is said below, a deep level stays put while those edges move, so its depth changes by that edge's shift.", "The defect's levels aren't settled, since at a charge of +2 the whole cell rearranged. Started from the same rearrangement, the perfect supercell gains nothing that matters in PBEsol, so the rearrangement is the defect's own, and reaches too far for this cell.", "The study goes on without counting those runs of the defect, so none of the numbers below is settled. That leaves no calculated state at a charge of +2, though one there may be stable. It may lie far lower, so any formation energy below may be far too high, and any charge beyond those that were calculated is a guess. The states that are counted give no level in the gap.", "At a charge of 0, it has 4 Cd at 2.67 Å, where Te had 4 Cd at 2.80 Å.", "Formation energy, not settled: 0.00 eV with the Fermi level in mid-gap (0.00 eV at the valence-band top and 0.00 eV at the conduction-band bottom), under the conditions of growth that favour the defect most, with chemical potentials, counted from the elements at 0 K, of −0.42 eV for Se and 0.00 eV for Te, in equilibrium with solid CdSe from the Materials Project. These energies put the crystal 14 meV per atom above its competing phases of other formulas, which is within the functional's error, so it is taken as level with them, which narrows the chemical potentials' range or fixes them.", "At a charge of +2 at least one starting structure didn't settle, or rearranged the whole cell, and is left out.", "These further numbers aren't settled. A state at a charge of +2 isn't counted, since the whole cell rearranged. If it is counted, then by r²SCAN+rVV10's own states, at +2 and 0, the uncounted state at a charge of +2 misses being stable by 1.30 eV.", "The remaining notes are on the crystal's structure and ground state.", "Another structure of this formula, one from the Materials Project in space group Pmm2, lies 6 meV per atom below the crystal."]}, "run_times": {"this_property": ["Our DFT code, r²SCAN single point, 2 runs (8 atoms): 11 s (49 k-points) and 16 s (128 k-points) on 4 vCPUs (AMD EPYC).", "Our DFT code, r²SCAN single point with band energies, 3 runs (8 atoms, 100 k-points): from 12 s (bands at 3 k-points) to 24 s (bands at 59 k-points) on 4 vCPUs, summing to 59 s.", "Our DFT code, HSE06 single point (8 atoms, 100 k-points): 95 s on 16 vCPUs (AMD EPYC).", "Our DFT code, r²SCAN DFPT Γ-point phonons, permittivity and Born charges with their ground state (8 atoms, 100 k-points, 675-point k-mesh for the density and further k-points of its own for the field's response): 1.9 min on 16 vCPUs (AMD EPYC).", "pydefect, finite-size charge corrections, 14 runs: 2 to 3 s each on 4 vCPUs, summing to 39 s.", "Its runs, timed or not, include those on the perfect crystal, and any on an element, but not those behind its hull of competing phases."]}}